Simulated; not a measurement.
{"subject": "Diffusion of one Mo adatom on Ru(0001) with Au in a quarter of its top layer", "series": ["Adatoms on Ru(0001) with Au in a quarter of its top layer, in which the adatom changes", "Mo adatoms on Ru(0001), with a solute in a quarter of its top layer, in which the solute changes"], "substrate": "The cell has Au₄Ru₆₀ and one adatom, in 10.79 × 10.79 Å at 60°, and is 21.9 Å high. It was cut from the hcp crystal (a = 2.697 Å in r²SCAN+rVV10, and r²SCAN+rVV10's c/a of 1.577), with close-packed rows along x, and its lowest 32 atoms are held. The added element's arrangement is a chosen model, p(2×2), and wasn't compared with others, such as mixed, clustered or misfitted ones. The clean slab was relaxed in each semilocal method, also from one random shake, which found nothing lower by over 0.02 eV. No other reconstruction was tried, whatever the real face does.", "method": {"r²SCAN+rVV10": "Plane-wave PAW in the DFT code, with a cutoff of 450 eV (the middle of a smooth one), 3 × 3 k-points centred on Γ, Gaussian smearing of 0.15 eV extrapolated to zero, and a dipole correction. Spin is collinear, with a free moment. Each site and saddle is converged to 0.03 eV/Å on DFT's own forces, and each saddle's DFT curvature along its path is negative or nearly zero, unless a doubt says otherwise. Forces had an SCF tolerance of 1e-6 eV an atom, which is looser than the default. Each energy had the default, and the program's search for lower electronic states. In a magnetic slab that search keeps the order of the slab's moments.", "PBEsol": "Converged in the same way at its own lattice constant (-0.2%), with a cutoff of 420 eV. Its points began at r²SCAN+rVV10's, and it had no search of its own for other sites or paths.", "RPBE": "Converged in the same way at its own lattice constant (+1.4%), with a cutoff of 420 eV. Its points began at r²SCAN+rVV10's, and it had no search of its own for other sites or paths.", "search": "The learned potential PET-MAD-S v1.6.0 and then PET-OMAD-S v1.0.0, corrected to this case's 31 r²SCAN+rVV10 points, proposed the structures. From 9 unlike places it found 2 sites and traced 1 path between sites, and 1 exchange with one surface atom, of which DFT followed the lowest if it came within about 0.6 eV of the hops. Every energy here is DFT's, but which sites a saddle joins, and the stability of each point in other directions, rest on that corrected potential.", "left_out": "The energies have no zero-point or thermal part, and no spin–orbit coupling. The cell is neutral, and the surface has no defects but those named."}, "known_errors": ["No measurement on a strained, capped, alloyed or partly covered metal was compared. Against 87 measured barriers on flat faces, mostly of metals, r²SCAN+rVV10's median error is 26% (0.08 eV), more often too high than too low, which misses our mark of 20%. Between cases that share an adatom or a substrate and differ by over 0.1 eV, it has the right order in 169 of 186 pairs, with a mean error of 47% of the mean difference. The measurements have errors too, and those of different laboratories sometimes differ severalfold. On the 67 that all three have, the median errors are 25% in r²SCAN+rVV10, 26% in PBEsol and 19% in RPBE.", "Against 26 measured adsorption energies of metal atoms, nearly all on metals, r²SCAN+rVV10's median error is 26% (0.53 eV; always guessing the measured median gives 15%), and it binds too strongly in 21. That misses our mark of 10%.", "A harder search from other starts, begun on another potential, was made for 24 random cases of this sort. It changed none of 31 barriers by over 0.03 eV, and 2 more had a value in only one of the searches. Rearranged structures are only met by chance, and it met one over 0.1 eV below the usual search's lowest in 1 of those cases. In one its lowest site was 1.6 eV (20%) higher.", "In 15 random cases on flat metals, two more layers with a finer k-mesh and more vacuum changed barriers by a mean of 0.01 eV (2% of their mean size) and at most 0.03 eV, and adsorption energies by a mean of 0.04 eV (1% or less of their mean size) and at most 0.14 eV. In 1 case the larger cell gave no barrier. In one more the two cells' lowest sites were unlike structures, 2.8 eV apart.", "In 11 random cases on flat metals, a wider cell changed barriers by a mean of 0.01 eV (3% of their mean size) and at most 0.07 eV, and adsorption energies by a mean of 0.04 eV (1% of their mean size) and at most 0.11 eV. In one more the two cells' lowest sites were unlike structures, 1.1 eV apart."], "meanings": "An adsorption energy is from the clean slab and the free atom, and is negative where the atom binds. A barrier for hopping is the highest saddle on the lowest route that was found from the adatom's lowest site to a copy of it, less that site's energy. A structure counts as rearranged, and not as a site, if an atom of the slab has left its place, or if the adatom lies over 2 Å below where it would touch the slab from above (by covalent radii). In an exchange the adatom takes a surface atom's place, and that atom becomes the adatom. Its barrier also counts from the lowest site.", "doubts": ["Some of these results are doubtful; see the notes after them."], "energies_eV": {"barrier for hopping, in the easiest direction": {"r²SCAN+rVV10": 1.796, "PBEsol": 1.829, "RPBE": 1.781}, "barrier for exchange with a surface atom": {"r²SCAN+rVV10": 2.154, "PBEsol": 2.287, "RPBE": 1.759}, "adsorption energy": {"r²SCAN+rVV10": -5.14, "PBEsol": -6.2, "RPBE": -4.895}, "energy after an exchange, from the adatom's lowest site": {"r²SCAN+rVV10": -0.942}}, "agreement_between_methods": ["The barrier for hopping spans 0.048 eV among these 3 methods, or 3% of their mean size.", "The adsorption energy spans 1.305 eV among these 3 methods, or 24% of their mean size.", "Of the easiest hop and exchange, the easiest hop is lower in r²SCAN+rVV10 and PBEsol, while exchange is lower in RPBE.", "They agree on the sign of each energy that more than one of them gives."], "rates_per_second": {"about": "At 25, 100, 250 and 400 °C, for crossing one copy of that saddle from the site that its barrier counts from, by transition-state theory with no tunnelling or recrossing. Every method takes r²SCAN+rVV10's prefactors, which treat the adatom alone, on a held slab, as a quantum harmonic oscillator. The prefactors haven't been checked against measurements, and an error of 0.1 eV in a barrier changes a rate 49-fold at 25 °C and 5.6-fold at 400 °C.", "hopping, in the easiest direction": {"prefactor": "5.5e12, 5.4e12, 5.4e12, 5.3e12 (from vibrations of 3.8, 3.8 and 7.5 THz at the site, and 3.5 and 5.8 THz across the saddle)", "r²SCAN+rVV10": "2.4e-18, 3.0e-12, 2.7e-5, 1.9e-1", "PBEsol": "6.7e-19, 1.1e-12, 1.3e-5, 1.1e-1", "RPBE": "4.3e-18, 4.8e-12, 3.7e-5, 2.5e-1", "fastest_over_slowest": "6.5, 4.4, 2.9, 2.3"}, "exchange with a surface atom": {"prefactor": "5.5e12, 5.4e12, 5.4e12, 5.3e12 (assumed to be that for hopping in the easiest direction, so these rates may be tenfold off or more)", "r²SCAN+rVV10": "2.1e-24, 4.4e-17, 9.5e-9, 4.0e-4", "PBEsol": "1.2e-26, 7.0e-19, 5.0e-10, 4.0e-5", "RPBE": "1.0e-17, 9.5e-12, 6.1e-5, 3.6e-1", "fastest_over_slowest": "8.4e8, 1.4e7, 1.2e5, 9.0e3"}}, "routes_in_r²SCAN+rVV10": {"barrier for hopping, in the easiest direction": "Routes of this height span the whole plane. On the corrected potential one of them has 2 moves, of 3.1 and 3.1 Å, and advances by (-2.7, -4.7) Å.", "barrier for exchange with a surface atom": "On the corrected potential the Au atom that is pushed out ends 5.3 Å from where the adatom was."}, "sites_and_saddles_in_r²SCAN+rVV10": {"lowest site": {"place": "an hcp hollow (above an atom of the second layer)", "nearest_neighbours_A": "3 Ru at 2.33", "height_over_the_clean_slab's_outermost_atom_A": 1.35, "most_displaced_atom_of_the_slab": "Ru, by 0.16 Å", "adatom's_Bader_charge_e": 0.59, "adatom's_Hirshfeld_moment_muB": 0.0, "change_in_the_work_function_eV": -0.63, "atoms_around_the_adatom_A": "Mo 0.00 0.00 0.00; Ru -1.48 -0.85 -1.58; Ru 1.48 -0.85 -1.59; Ru 0.00 1.71 -1.59; Au 2.71 1.57 -1.29; Au 0.00 -3.13 -1.29; Au -2.71 1.57 -1.29; Ru 0.00 0.00 -3.72"}, "saddle of the hop": {"energy_over_the_lowest_site_eV": 1.796, "place": "0.5 Å from a bridge", "nearest_neighbours_A": "1 Ru at 2.16", "height_over_the_clean_slab's_outermost_atom_A": 1.73, "most_displaced_atom_of_the_slab": "Ru, by 0.12 Å", "adatom's_Bader_charge_e": 0.6, "adatom's_Hirshfeld_moment_muB": -2.17, "cell's_moment_muB": 1.38, "change_in_the_work_function_eV": -0.89, "adatom's_rough_share_of_the_motion_along_the_path": 0.92, "atoms_around_the_adatom_A": "Mo 0.00 0.00 0.00; Ru -0.42 -0.82 -1.95; Au 1.03 1.69 -1.74; Ru -1.69 1.61 -1.96; Ru 2.34 -0.72 -1.97; Ru -3.09 -0.75 -2.02; Ru 0.97 -3.10 -2.01; Au -1.73 -3.10 -1.72"}, "saddle of the exchange": {"energy_over_the_lowest_site_eV": 2.154, "nearest_neighbours_A": "2 Ru at 2.22", "height_over_the_clean_slab's_outermost_atom_A": 1.27, "most_displaced_atom_of_the_slab": "Au, by 1.82 Å, with its neighbours 1 Mo at 2.57, 1 Ru at 2.65, 1 Ru at 2.66 Å", "adatom's_Bader_charge_e": 0.73, "adatom's_Hirshfeld_moment_muB": -0.72, "cell's_moment_muB": 2.27, "change_in_the_work_function_eV": -0.4, "adatom's_rough_share_of_the_motion_along_the_path": 0.44, "atoms_around_the_adatom_A": "Mo 0.00 0.00 0.00; Ru -1.46 0.72 -1.50; Ru 1.46 0.71 -1.50; Au -0.02 -2.56 0.28; Ru 0.00 3.10 -1.55; Ru -2.62 -1.65 -1.56; Ru 2.63 -1.65 -1.56; Ru -1.31 -0.84 -3.63; Ru 1.32 -0.84 -3.63; Ru 0.00 1.49 -3.66"}, "end of the exchange": {"energy_over_the_lowest_site_eV": -0.942, "nearest_neighbours_A": "3 Ru at 2.59, 2 Ru at 2.67, 2 Ru at 2.68, 2 Ru at 2.69", "height_over_the_clean_slab's_outermost_atom_A": -0.27, "most_displaced_atom_of_the_slab": "Au, by 3.57 Å, with its neighbours 2 Ru at 2.66, 1 Ru at 2.73 Å", "place": "in the place of the atom that it pushed out", "adatom's_Bader_charge_e": 0.77, "adatom's_Hirshfeld_moment_muB": 0.0, "change_in_the_work_function_eV": -0.3, "atoms_around_the_adatom_A": "Mo 0.00 0.00 0.00; Ru 1.34 0.77 -2.07; Ru -1.33 0.78 -2.08; Ru 0.01 -1.54 -2.08; Ru 2.67 -0.02 -0.02; Ru 1.32 2.32 -0.02; Ru -1.32 2.33 -0.03; Ru 1.35 -2.31 -0.03; Ru -1.34 -2.34 -0.03; Ru -2.69 0.01 -0.03; Au -2.62 -1.51 2.15; Ru 0.00 3.12 -2.08; Ru 2.70 -1.56 -2.08; Ru -2.70 -1.56 -2.10"}, "other site 1": {"energy_over_the_lowest_site_eV": 0.438, "place": "an fcc hollow (above no atom of the second layer)", "nearest_neighbours_A": "3 Ru at 2.32", "height_over_the_clean_slab's_outermost_atom_A": 1.4, "most_displaced_atom_of_the_slab": "Ru, by 0.19 Å", "adatom's_Bader_charge_e": 0.6, "adatom's_Hirshfeld_moment_muB": 0.0, "change_in_the_work_function_eV": -0.61, "atoms_around_the_adatom_A": "Mo 0.00 0.00 0.00; Ru 0.00 -1.70 -1.57; Ru 1.48 0.85 -1.57; Ru -1.48 0.85 -1.57; Au 2.71 -1.57 -1.35; Au 0.00 3.13 -1.35; Au -2.71 -1.57 -1.35; Ru -1.35 -0.78 -3.79; Ru 1.35 -0.78 -3.79; Ru 0.00 1.56 -3.79"}}, "clean_surface": {"work_function_eV": {"r²SCAN+rVV10": 5.2, "PBEsol": 5.24, "RPBE": 4.93}, "top_layer's_d_band_centre_from_the_Fermi_level_eV": {"r²SCAN+rVV10": {"Au": -4.36, "Ru": -1.57}}, "largest_Hirshfeld_moment_of_an_atom_muB": {"r²SCAN+rVV10": 0.24, "PBEsol": 0.0, "RPBE": 0.0}}, "free_atom": {"moment_muB": {"r²SCAN+rVV10": 6.0, "PBEsol": 6.0, "RPBE": 6.0}}, "notes_on_the_results": {"doubts": ["For the end of the exchange, the program warned in r²SCAN+rVV10 that it couldn't confirm the electronic state as the lowest.", "The clean slab is magnetic in r²SCAN+rVV10 (up to 0.24 μB on an atom), but not in PBEsol and RPBE. That magnetism may be an error of the functional, which its values then carry."]}, "run_times": ["r²SCAN+rVV10 relaxation of a bulk metal in the DFT code (2 atoms): 12 s on 8 vCPUs (AMD EPYC).", "r²SCAN+rVV10 relaxation of a clean slab (64 atoms): 1,665 s on 16 vCPUs (AMD EPYC).", "search for sites and paths on the learned potential PET-MAD-S v1.6.0 (65 atoms): 326 s on 8 vCPUs (AMD EPYC).", "r²SCAN+rVV10 single points that steer the search in the DFT code, 8 runs (65 atoms): 249 to 640 s each on 16 vCPUs (AMD EPYC, AMD EPYC 9755, Intel Xeon).", "search for sites and paths on the learned potential PET-OMAD-S v1.0.0, corrected to the DFT points so far, 3 runs (65 atoms): 124 to 244 s each on 8 vCPUs (AMD EPYC, Intel Xeon).", "r²SCAN+rVV10 points that settle a minimum, and its search for lower states, in the DFT code, 3 runs (65 atoms): 1,107 to 3,590 s each on 16 vCPUs (Intel Xeon, Intel Xeon 6975P-C).", "r²SCAN+rVV10 points that settle a saddle, and its search for lower states, in the DFT code, 2 runs (65 atoms): 1,194 to 2,126 s each on 16 vCPUs (AMD EPYC).", "r²SCAN+rVV10 single point of a clean slab, with the search for lower states, in the DFT code (64 atoms): 3,186 s on 16 vCPUs (Intel Xeon).", "r²SCAN+rVV10 states of a free atom in the DFT code (1 atoms): 25 s on 8 vCPUs (AMD EPYC).", "r²SCAN+rVV10 single points for the adatom's vibrations in the DFT code, 2 runs (65 atoms): 615 to 758 s each on 16 vCPUs (AMD EPYC, Intel Xeon).", "PBEsol relaxation of a bulk metal in the DFT code (2 atoms): 8 s on 8 vCPUs (AMD EPYC).", "PBEsol relaxation of a clean slab, 2 runs (64 atoms): 29 to 307 s each on 16 vCPUs (AMD EPYC).", "PBEsol single point of a clean slab, with the search for lower states, in the DFT code (64 atoms): 246 s on 16 vCPUs (Intel Xeon).", "PBEsol states of a free atom in the DFT code (1 atoms): 10 s on 8 vCPUs (AMD EPYC).", "PBEsol points that settle a minimum, and its search for lower states, in the DFT code (65 atoms): 247 s on 16 vCPUs (AMD EPYC).", "PBEsol points that settle a saddle, and its search for lower states, in the DFT code, 2 runs (65 atoms): 638 to 1,113 s each on 16 vCPUs (AMD EPYC).", "RPBE relaxation of a bulk metal in the DFT code (2 atoms): 8 s on 8 vCPUs (AMD EPYC).", "RPBE relaxation of a clean slab, 2 runs (64 atoms): 36 to 311 s each on 16 vCPUs (AMD EPYC).", "RPBE single point of a clean slab, with the search for lower states, in the DFT code (64 atoms): 214 s on 16 vCPUs (AMD EPYC).", "RPBE states of a free atom in the DFT code (1 atoms): 9 s on 8 vCPUs (AMD EPYC).", "RPBE points that settle a minimum, and its search for lower states, in the DFT code (65 atoms): 265 s on 16 vCPUs (AMD EPYC).", "RPBE points that settle a saddle, and its search for lower states, in the DFT code, 2 runs (65 atoms): 1,161 to 2,228 s each on 16 vCPUs (Intel Xeon 6975P-C)."]}